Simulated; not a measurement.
{"property": "adsorption energy", "adsorbate": "Ti(OiPr)4", "adsorbate_name": "tetraisopropoxotitanium", "adsorbate_formula": "C12H28O4Ti", "surface": "TiN(111), with a full layer of NH in the places of the next N", "series": ["Adsorption of compounds of Ti on TiN(111), with a full layer of NH in the places of the next N, changing the ligands", "Adsorption of Ti(OiPr)4 on TiN(111), changing how the surface is ended"], "definition": "The energy of the slab with one adsorbate, less those of the relaxed clean slab and the free adsorbate, so that a negative one means binding. It has no zero-point, thermal or spin–orbit term.", "method": "Plane-wave PAW DFT, with a dipole correction and Gaussian smearing of 0.2 eV, extrapolated to none. r²SCAN+rVV10 relaxed the slabs at a cutoff of 570 eV with a shifted 2×2 mesh, and their energies are single points with a shifted 3×3 mesh. rev-vdW-DF2 and vdW-DF2 each relaxed the lowest structure and its references again, with no search of its own (so a looser form may be lower in it) and with the slab scaled to its own lattice, at 510 eV (570 for vdW-DF2). The free adsorbate is in a box, at Γ with 0.01 eV of smearing, relaxed from a conformer that the learned potential OrbMol chose. The DFT code's cutoffs are the middle of a smooth edge, and its single points have its search for lower electronic states. The slab's runs have no spin, and that with the adsorbate was tested for a magnetic state.", "slab": "The slab was cut from the bulk crystal, with 7 atomic layers, of which 4 are Ti. The lowest 3 are held at the bulk's places. A held layer of O covers its back. Its pattern was then repeated in a wider cell. Its cell has 76 Ti, 76 N, 19 H and 19 O, and one adsorbate on one side, which is 0.68 per nm².", "search": "The learned potential PET-MAD with D3 and another learned potential proposed poses from 240 starts and 48 further moves. DFT took a few steps in 10 trials, and went on to relax 4. The search was for the whole molecule, and didn't look for its reactions, whose products may lie much lower. Starts were put in contact, so a barrier may lie between the gas and a structure here.", "known_errors": "This sort of face wasn't checked against measurements. On others r²SCAN+rVV10 mostly bound small adsorbates too strongly, with mean errors of 23% for atoms, radicals and CO on bare metals, 31% for other molecules there and 41% on bare conducting compounds. Against the RPA on its own structures, on Cu, Ru, Mo and TiN, r²SCAN+rVV10 bound molecules more strongly by 0.42 eV on average (44%, in 38 cases), and atoms and radicals by 0.45 eV (12%, in 17). rev-vdW-DF2 did so by 21% and 13%. In 70 random cases, two searches that were at least as thorough as this one differed by over 0.05 eV in five (by up to 1.2 eV, or about 50%), and in a sixth only one of them found a minimum with the molecule whole. So a lower structure is missed in a few per cent or more. In 25 cases, 1.3 to 2 times the area moved the energy by 0.02 eV on average (1%), and 0.19 at most. On ten metallic faces two more held layers moved CO's and O's energies by 0.06 eV on average (2%), and by 0.13 at most.", "notes": ["The full, ordered layer is an idealised ending."], "adsorption_energy_eV": {"r²SCAN+rVV10": -1.11, "rev-vdW-DF2": -0.97, "vdW-DF2": -0.98}, "agreement": "The 3 functionals agree on the sign. They span 0.14 eV, or 13% of r²SCAN+rVV10's value.", "log10_of_the_desorption_rate_per_s": {"about": "Only an estimate, which takes the binding energy for the barrier. Its prefactor of 1e16 per second is assumed, and could be off by two or three powers of ten. Each 0.1 eV of error in the energy is about another, and r²SCAN+rVV10 mostly binds too strongly, so the true rate is probably higher, and may lie outside the range. A reaction may come first.", "150 °C": {"r²SCAN+rVV10": 3, "range_over_the_functionals": [3, 4]}, "300 °C": {"r²SCAN+rVV10": 6, "range_over_the_functionals": [6, 7]}}, "in_r²SCAN+rVV10": {"geometry": {"about": "A bond here is a distance within 0.4 Å of the sum of two covalent radii, or 0.3 Å with H.", "binding": "No atom of it is within bonding distance of the surface. It accepts 2 hydrogen bonds.", "hydrogen_bonds_ang": [{"surface N–H···O": 2.14}, {"surface N–H···O": 2.26}], "height_of_its_lowest_C_over_the_outermost_N_ang": 3.05, "its_most_changed_bonds_free_and_adsorbed_ang": {"Ti–O": [[1.801, 1.814], [1.814, 1.806], [1.806, 1.801], [1.796, 1.801]]}, "largest_move_in_the_slab_but_for_H_ang": {"Ti": 0.02}, "shortest_distance_to_its_periodic_images_ang": 3.99}, "parts_of_the_energy_eV": {"straining_the_slab": 0.04, "straining_the_adsorbate": 0.03, "between_its_periodic_images_without_the_slab": -0.02, "joining_the_two_in_those_shapes": -1.16}, "rVV10's_term_within_the_whole_eV": -0.84, "bader_charges_e": {"net_on_the_adsorbate's_atoms": -0.02, "at_its_closest_bonds_before_and_after": {"surface H (which had bonds to 1 N)": [0.35, 0.4], "adsorbate O (which had bonds to 1 C and 1 Ti)": [-1.17, -1.17]}}, "dipole_of_the_free_adsorbate_debye": 1.78, "work_function_clean_and_covered_eV": [2.49, 2.24], "d_band_centre_of_the_clean_site_from_the_fermi_level_eV": {"Ti": 1.08}, "other_relaxed_structures": [{"binding": "No atom of it is within bonding distance of the surface, and it has no ordinary hydrogen bond.", "energy_from_the_same_zero_eV": -1.11}, {"binding": "No atom of it is within bonding distance of the surface, and it has no ordinary hydrogen bond.", "energy_from_the_same_zero_eV": -1.07}], "structure": {"about": "In Å, from the slab's nearest atom, with z along the outward normal.", "cell_ang": [[13.02, 0.0, 0.0], [-6.51, 11.276, 0.0], [0.0, 0.0, 34.0]], "adsorbate": ["Ti -4.21 0.89 2.77", "C -2.86 1.12 6.44", "C -4.06 1.71 5.72", "C -3.84 3.17 5.34", "O -4.33 0.95 4.56", "H -3.03 0.07 6.67", "H -1.97 1.20 5.81", "H -2.67 1.65 7.38", "H -4.94 1.63 6.37", "H -2.96 3.26 4.70", "H -4.70 3.56 4.80", "H -3.69 3.78 6.24", "C -7.60 0.86 2.65", "C -6.92 2.10 2.08", "C -7.30 3.36 2.84", "O -5.51 1.95 2.08", "H -7.28 -0.03 2.09", "H -7.32 0.73 3.70", "H -8.68 0.95 2.58", "H -7.22 2.22 1.03", "H -6.77 4.22 2.42", "H -8.37 3.55 2.77", "H -7.03 3.27 3.90", "C -5.48 -2.28 3.83", "C -4.83 -2.15 2.46", "C -3.65 -3.10 2.30", "O -4.39 -0.82 2.25", "H -5.85 -3.30 3.98", "H -4.76 -2.05 4.61", "H -6.32 -1.59 3.92", "H -5.57 -2.37 1.68", "H -2.90 -2.89 3.07", "H -3.19 -2.99 1.32", "H -3.98 -4.14 2.41", "C -0.87 -0.03 2.52", "C -1.25 1.37 2.05", "C -0.46 2.45 2.77", "O -2.63 1.60 2.24", "H 0.19 -0.22 2.36", "H -1.44 -0.78 1.96", "H -1.09 -0.15 3.58", "H -1.06 1.45 0.97", "H 0.60 2.36 2.55", "H -0.80 3.44 2.44", "H -0.60 2.38 3.85"], "nearest_atoms_of_the_slab": ["H 0.00 0.00 0.00", "H -2.49 -1.58 0.01", "H -7.97 0.61 0.01", "H -2.88 1.34 0.01", "H -0.38 3.16 0.01", "H -5.41 2.44 0.00", "H -8.31 3.72 0.02", "H -4.87 -3.51 0.00", "H -5.14 -0.50 0.01", "H -2.10 -4.68 0.02", "N -0.06 0.09 -1.01", "H -7.61 -2.29 0.02", "N -0.40 3.07 -1.00", "N -2.81 1.28 -1.01", "N -7.94 0.69 -1.00", "N -5.53 2.47 -1.01", "N -8.28 3.66 -1.00", "N -2.46 -1.68 -1.00", "H -5.87 5.42 0.01", "N -4.86 -3.47 -1.01", "N -2.11 -4.65 -1.00", "Ti -7.25 2.27 -2.05", "H 2.35 1.88 0.02", "N -5.20 -0.50 -1.00", "H 0.29 -2.87 0.02", "N -7.60 -2.28 -1.00", "H -4.52 -6.43 0.02", "H -3.15 4.21 0.02"]}}, "as_the_other_functionals_relaxed_it": {"rev-vdW-DF2": {"lattice_longer_by_percent": 0.1, "distance_from_its_H_to_Ti_ang": 3.18}, "vdW-DF2": {"lattice_longer_by_percent": 2.5, "binding": "No atom of it is within bonding distance of the surface. It accepts 1 hydrogen bond.", "distance_from_its_O_to_H_ang": 2.3}}, "orbital_levels_from_the_vacuum_eV": {"about": "An empty level within 1.2 eV of the vacuum is left out.", "r²SCAN+rVV10": {"free_adsorbate": {"highest_filled": -6.15, "lowest_empty": -1.46}}}, "runs_below": "They are those on the slab with its adsorbate, and any that ran out of memory. The references' had like inputs, and are left out with their warnings. The first steps were stopped after six on purpose, which the DFT code can call a failure.", "run_times": ["relaxations with a learned potential, and not DFT (235 atoms): 88 s on one shared H100.", "search for poses with the learned potential PET-MAD-S 1.6.0 and D3 (235 atoms): 4,553 s on 16 vCPUs (AMD EPYC).", "run in the DFT code that needed more memory, 8 runs: 137 to 561 s each on 8 vCPUs (AMD EPYC, Intel Xeon).", "r²SCAN+rVV10 first steps from several poses in the DFT code, 3 runs (235 atoms): 1,115 to 2,387 s each on 16 vCPUs (AMD EPYC).", "r²SCAN+rVV10 relaxation, 4 runs (235 atoms): 195 to 1,814 s each on 16 vCPUs (AMD EPYC).", "r²SCAN+rVV10 single point (235 atoms): 1,281 s on 60 vCPUs (Intel Xeon).", "r²SCAN+rVV10 single point, 3 runs (235 atoms): 422 to 485 s each on 32 vCPUs (AMD EPYC, Intel Xeon).", "rev-vdW-DF2 relaxation (235 atoms): 765 s on 16 vCPUs (Intel Xeon).", "rev-vdW-DF2 single point (235 atoms): 90 s on 32 vCPUs (AMD EPYC).", "vdW-DF2 relaxation (235 atoms): 512 s on 16 vCPUs (AMD EPYC).", "vdW-DF2 single point (235 atoms): 138 s on 32 vCPUs (AMD EPYC)."]}